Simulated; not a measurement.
{"formula": "Tl2CrTi2S6", "space_group": "P-1", "property": "band gap", "method": {"name": "HSE06, without phonons or spin–orbit coupling, but for the values that name the coupling", "program": "dft", "known_error": "In our tests on 44 magnetic insulators of 3d metals, HSE06 missed the measured gap, mostly an edge of absorption, by 0.7 eV on average, and was usually too wide."}, "notes": ["Whether the gap is direct is judged in the zone of the magnetic cell, which is twice as large as the crystal's primitive cell and folds its bands.", "HSE06 can open a false gap in a magnetic chalcogenide, pnictide or intermetallic compound of V, Cr, Fe, Co or Ni that is really a metal, or make a real gap far too wide: in one of our tests three times the measured one.", "That is with the moments along c, and is only an estimate, since a magnet's band edges may be other states in the two methods.", "The remaining notes are on the crystal's structure and ground state.", "r²SCAN can choose the wrong magnetic order, or give one to a crystal that really has none."], "caution": "The crystal's structure or ground state is in some doubt; see the notes after the results.", "structure": {"cell": {"a": 6.058, "b": 6.107, "c": 7.883, "alpha": 74.1, "beta": 82.84, "gamma": 60.44}, "sites": [["Tl", "2i", 0.3319, 0.8276, 0.4954], ["Cr", "1a", 0, 0, 0], ["Ti", "2i", 0.3478, 0.308, 0.0002], ["S", "2i", 0.0019, 0.2678, 0.1764], ["S", "2i", 0.3198, 0.0705, 0.8104], ["S", "2i", 0.3314, 0.6058, 0.1759]], "relaxed_in": "r²SCAN", "starting_structure": "a calculated one from the Alexandria database"}, "values": {"band_gap_eV": 1.11, "gap_type": "direct", "least_direct_gap_eV": 1.11, "band_gap_with_spin_orbit_eV": 1.1}, "ground_state": {"method": "r²SCAN", "program": "dft", "energy_above_hull_meV_per_atom": 17, "band_gap_eV": 0.24, "band_gap_with_spin_orbit_eV": 0.23, "magnetic_order": "antiferromagnetic", "kind_of_order_is_decided_in_this_method": false}, "notes_on_the_results": {"notes": ["The gap with spin–orbit coupling is HSE06's, less the 0.01 eV that the coupling takes from the gap in r²SCAN on this structure.", "The coupling changes the ground state's gap by at most a third, and on average narrows its direct gaps by under a third of the least one, so the bands are taken not to be inverted by it.", "The remaining notes are on the crystal's structure and ground state.", "The crystal's relaxation began in space group C2/m with 11 atoms in the primitive cell, and didn't keep that symmetry.", "The magnetic order is undecided, since the orders that were compared may have ended in different structures or states.", "Against the structure on which the magnetic orders were first compared, the lowest one's relaxation strains the crystal by up to 1.5% and shifts atoms by up to 0.12 Å.", "Calculated moments can open a gap as narrow as this crystal's in one that is really a metal, as r²SCAN's do in TaSe₂, though a real gap may also be wider."]}, "run_times": {"this_property": ["HSE06 single point with band energies (22 atoms, 18 k-points, bands at 8 k-points, spin-polarised): 49 s on 16 vCPUs (AMD EPYC)."]}}